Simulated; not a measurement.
{"material": "amorphous SiO₂/largely crystalline HfO₂ with an oxide layer of 75% Ga and 25% C", "family": "dipole layers between amorphous silica and largely crystalline hafnia", "design": {"dopant": "C", "codopant": "Ga", "share": 75}, "added_cations_1e14_per_cm2": {"C": 1.81, "Ga": 5.44}, "method": "Learned potentials made this structure. NEP89 quenched the two films, and PET-MAD relaxed them, and then, with every mass set to 25 u, melted the middle of the stack at 5000 K, held it at 3200 K for 4.5 ps, cooled it to 1400 K in 9 ps and then to 100 K, and relaxed it. r²SCAN at 500 eV (PAW, Γ point, dipole correction) then relaxed it for up to 12 steps, towards 0.12 eV/Å. Atoms tagged 0 stayed where the potentials put them, and those tagged 2 moved as one body. The undoped stacks' and crystalline oxides' values were calculated beforehand in the DFT code, with the same PAW files. A threshold shift is the vacuum step of a blank, which is the same stack with a layer of HfO₂, less this stack's. In trials with C alone, no chain of bonds joined the silica to the hafnia in 12 of 16 cells. The shift of such a cell is that of two separate faces with the oxide between them, and not of a bonded gate stack. About half of the carbon was free CO₂.", "check_against_measurements": "This method missed its check: for six elements, differences between mean shifts were 0.32 V off, where 0.25 was allowed and predicting no change gives 0.44. That supports a large change's direction, and not its size. The other quantities are unchecked. No measured shift was compared for C. No measured shift was compared for Ga.", "limits": "There is no silicon channel, gate metal or fixed charge, and the layer was put at the interface by hand. The potentials have no explicit long-range electrostatics. PET-MAD's energies favour large dipoles more than r²SCAN's do, so it probably exaggerates differences between layers. The slab's free faces can set its gap. The melt's height is fixed by an assumed volume for each oxide, which the added thickness mostly repeats.", "note": "This is one small glass. Its step scatters from glass to glass by 0.6 to 1.2 V, depending on the layer, so only the mean of many is a prediction. A state's shares are as the DFT code divides it among the atoms, and another division would give other shares.", "zero_of_the_shifts": "The blank only adds HfO₂ to HfO₂, which should shift nothing, yet its vacuum step lies 0.26 ± 0.05 V from that of the stack with no layer, for an unknown cause. So the zero of these shifts is unsure by about that much, and those from the blank were mostly more negative than the measured ones.", "threshold_shift_of_all_cells_V": {"mean": 0.051, "standard_error": 0.082, "cells": 126, "mean_from_the_stack_with_no_layer": 0.314}, "r2SCAN": {"vacuum_step_hafnia_less_silica_eV": -1.921, "slab_gap_eV": 4.494, "highest_filled_state_shares": {"O": 0.96, "Si": 0.04, "Hf": 0.0, "Ga": 0.0, "C": 0.0}, "lowest_empty_state_shares": {"O": 0.39, "Si": 0.0, "Hf": 0.6, "Ga": 0.01, "C": 0.0}, "threshold_shift_V": 0.396, "largest_force_left_eV_per_angstrom": 0.098, "dopants": {"C": {"effective_coordination_number": 2.49, "oxygen_bond_angstrom": 1.221, "share_of_its_oxygens_on_Si": 0.0, "share_of_its_oxygens_on_Hf": 0.6}, "Ga": {"effective_coordination_number": 4.27, "oxygen_bond_angstrom": 1.888, "share_of_its_oxygens_on_Si": 0.33, "share_of_its_oxygens_on_Hf": 0.62}}, "Si_O_Si_bridges": 43, "oxygens_on_one_Si": 10, "O_O_bonds": 0}, "structure_from_the_learned_potentials": {"cell_angstrom": [10.5, 10.5, 29.0], "elements": "O Si Si O O O Si O O O O Si O Si Si O Si Si O O O Si Si O O O O O O O O O Si O O O Si Si O O O Si O O O O Si O Si O Si O O O O Si O O Si Si O O Si Si O O Si O Si O O O Hf O O Hf O O Hf O O O Hf Hf Hf O O Hf O O Hf O O Hf O O O Hf O O O O O O Hf Hf O O O O O O O O O O O Hf Hf O O O O O O Hf Hf O O Hf O O Hf Hf Hf O O O O Hf O Hf Hf Hf Ga O O Ga O O O O Ga C O C O O O Ga Ga Ga O O O", "tags": "110111100111101011111011101101111001010000000011000001100111110010010000122122112221122122111222111111122111211212221221112122122211222221111221111111111111111111111", "positions_angstrom": [[1.577, 2.715, 9.784], [1.83, 9.558, 9.355], [0.545, 3.571, 8.834], [2.1, 4.017, 12.185], [10.22, 4.399, 9.963], [6.598, 2.667, 11.941], [5.031, 2.936, 12.26], [4.433, 6.752, 5.248], [5.133, 9.379, 5.744], [5.723, 9.216, 10.191], [4.901, 5.515, 9.485], [8.423, 6.988, 12.895], [2.228, 6.742, 17.984], [8.955, 9.348, 6.884], [3.102, 8.87, 15.146], [5.259, 4.156, 5.304], [2.13, 6.99, 10.83], [6.996, 9.178, 11.281], [3.078, 6.447, 12.029], [3.321, 10.375, 9.319], [8.904, 5.686, 12.007], [8.358, 6.497, 8.138], [3.161, 5.066, 12.893], [4.672, 4.419, 12.801], [3.98, 2.696, 11.027], [4.256, 7.725, 7.685], [8.955, 6.644, 9.608], [7.928, 8.17, 16.566], [6.817, 6.023, 8.061], [2.004, 8.5, 14.021], [7.241, 7.734, 12.012], [6.611, 10.246, 12.41], [5.004, 10.491, 9.42], [9.848, 2.943, 7.86], [9.446, 10.3, 8.098], [2.902, 5.28, 14.484], [4.066, 5.213, 5.682], [2.351, 2.676, 11.241], [5.896, 3.523, 7.714], [5.955, 1.586, 5.788], [10.474, 4.151, 5.571], [6.244, 3.152, 6.168], [1.408, 8.662, 7.921], [2.59, 8.597, 5.68], [10.284, 9.016, 5.959], [8.441, 7.936, 7.458], [7.082, 2.282, 10.397], [8.401, 9.542, 10.487], [6.064, 0.06, 6.402], [7.864, 3.404, 5.981], [1.165, 8.214, 6.388], [2.559, 4.74, 5.234], [1.379, 4.453, 7.737], [8.547, 1.544, 10.099], [0.511, 10.435, 9.907], [1.242, 4.994, 6.186], [0.971, 6.608, 6.217], [2.552, 6.407, 9.37], [9.803, 5.773, 10.677], [9.352, 0.105, 9.692], [4.652, 1.826, 13.456], [7.066, 3.827, 9.789], [9.262, 3.897, 6.646], [3.867, 6.323, 8.474], [2.158, 8.576, 10.608], [5.434, 0.229, 7.902], [4.122, 8.143, 6.087], [0.629, 6.549, 11.12], [6.134, 4.733, 8.775], [9.126, 5.378, 7.288], [7.634, 10.082, 6.245], [3.843, 5.244, 7.281], [3.675, 2.566, 18.496], [5.515, 7.7, 21.949], [5.514, 10.423, 21.756], [2.011, 5.197, 19.54], [9.015, 7.699, 21.948], [7.267, 5.213, 23.711], [7.371, 7.473, 18.414], [5.125, 1.213, 17.98], [9.017, 10.423, 21.756], [0.264, 2.773, 23.761], [9.015, 3.92, 23.338], [9.352, 4.967, 19.584], [3.689, 5.679, 16.261], [3.764, 5.214, 23.711], [9.013, 2.449, 21.948], [8.304, 10.114, 16.213], [3.764, 8.022, 23.763], [7.264, 2.772, 23.766], [8.996, 0.051, 19.445], [0.188, 0.954, 20.158], [1.834, 1.544, 15.116], [9.016, 9.17, 23.339], [0.265, 8.022, 23.762], [0.266, 10.464, 23.713], [9.601, 8.068, 13.144], [1.899, 10.468, 19.624], [2.299, 9.532, 16.398], [8.024, 6.354, 14.326], [7.221, 6.027, 19.915], [8.473, 8.678, 19.448], [0.573, 9.268, 18.57], [0.264, 5.214, 23.711], [2.015, 3.92, 23.337], [7.091, 2.232, 18.022], [3.594, 3.902, 20.017], [7.347, 0.106, 17.971], [7.265, 10.462, 23.713], [3.735, 1.152, 20.128], [7.333, 5.494, 16.81], [9.016, 5.173, 21.753], [2.07, 1.316, 18.11], [2.016, 10.422, 21.756], [5.515, 5.174, 21.755], [5.515, 2.449, 21.95], [7.205, 1.074, 20.096], [5.515, 3.92, 23.338], [7.264, 6.585, 22.237], [3.997, 10.07, 14.358], [0.057, 7.274, 15.97], [0.521, 3.98, 19.252], [2.015, 2.448, 21.948], [5.763, 8.538, 18.9], [3.765, 2.773, 23.764], [3.764, 1.333, 22.239], [5.312, 5.104, 19.679], [7.265, 8.021, 23.765], [2.014, 5.173, 21.754], [2.015, 9.169, 23.338], [8.324, 3.376, 18.982], [3.499, 9.297, 19.286], [0.264, 6.584, 22.236], [5.516, 9.17, 23.339], [0.263, 1.334, 22.238], [2.014, 7.7, 21.946], [3.765, 10.464, 23.714], [5.629, 3.522, 18.556], [9.57, 0.839, 17.444], [1.0, 0.514, 16.512], [3.774, 6.474, 20.152], [7.264, 1.334, 22.239], [3.764, 6.585, 22.237], [5.425, 10.423, 19.502], [8.821, 6.524, 15.949], [9.832, 4.473, 15.639], [2.035, 1.365, 12.14], [0.487, 7.535, 17.843], [2.967, 4.228, 17.522], [5.472, 4.757, 15.792], [5.858, 1.28, 10.001], [3.943, 7.644, 15.784], [0.266, 8.394, 14.454], [9.638, 3.809, 14.692], [6.932, 0.434, 15.173], [6.628, 4.549, 16.28], [9.46, 3.127, 13.788], [0.396, 6.4, 20.135], [9.368, 6.409, 18.042], [5.731, 0.291, 13.856], [3.935, 7.664, 18.66], [2.874, 1.087, 13.72], [10.139, 9.957, 15.316], [7.1, 3.346, 16.267], [5.021, 6.265, 17.973]]}, "structure_after_r2SCAN": {"cell_angstrom": [10.5, 10.5, 29.0], "elements": "O Si Si O O O Si O O O O Si O Si Si O Si Si O O O Si Si O O O O O O O O O Si O O O Si Si O O O Si O O O O Si O Si O Si O O O O Si O O Si Si O O Si Si O O Si O Si O O O Hf O O Hf O O Hf O O O Hf Hf Hf O O Hf O O Hf O O Hf O O O Hf O O O O O O Hf Hf O O O O O O O O O O O Hf Hf O O O O O O Hf Hf O O Hf O O Hf Hf Hf O O O O Hf O Hf Hf Hf Ga O O Ga O O O O Ga C O C O O O Ga Ga Ga O O O", "tags": "110111100111101011111011101101111001010000000011000001100111110010010000122122112221122122111222111111122111211212221221112122122211222221111221111111111111111111111", "positions_angstrom": [[1.599, 2.664, 9.664], [1.788, 9.584, 9.329], [0.545, 3.571, 8.834], [2.074, 4.052, 12.002], [10.256, 4.372, 9.993], [6.556, 2.679, 11.932], [4.988, 3.01, 12.183], [4.433, 6.752, 5.248], [5.133, 9.379, 5.744], [5.599, 9.217, 10.166], [4.9, 5.52, 9.485], [8.232, 6.919, 12.724], [1.865, 6.876, 17.671], [8.955, 9.348, 6.884], [2.825, 9.005, 14.947], [5.259, 4.156, 5.304], [2.104, 7.025, 10.772], [6.89, 9.126, 11.207], [3.103, 6.508, 11.93], [3.265, 10.428, 9.278], [8.857, 5.617, 11.943], [8.358, 6.497, 8.138], [3.089, 5.11, 12.745], [4.605, 4.477, 12.742], [3.993, 2.777, 10.907], [4.256, 7.725, 7.685], [8.998, 6.642, 9.589], [7.558, 8.302, 16.216], [6.817, 6.023, 8.061], [1.758, 8.572, 13.822], [7.085, 7.61, 11.776], [6.552, 10.086, 12.459], [4.941, 10.511, 9.396], [9.848, 2.943, 7.86], [9.446, 10.3, 8.098], [2.629, 5.36, 14.275], [4.066, 5.213, 5.682], [2.366, 2.702, 11.098], [5.896, 3.523, 7.714], [5.955, 1.586, 5.788], [10.474, 4.151, 5.571], [6.244, 3.152, 6.168], [1.408, 8.662, 7.921], [2.59, 8.597, 5.68], [10.284, 9.016, 5.959], [8.441, 7.936, 7.458], [7.058, 2.277, 10.392], [8.294, 9.541, 10.435], [6.064, 0.06, 6.402], [7.864, 3.404, 5.981], [1.165, 8.214, 6.388], [2.559, 4.74, 5.234], [1.379, 4.453, 7.737], [8.522, 1.539, 10.108], [0.454, 10.416, 9.924], [1.242, 4.994, 6.186], [0.971, 6.608, 6.217], [2.524, 6.413, 9.328], [9.816, 5.758, 10.662], [9.302, 0.093, 9.689], [4.529, 1.902, 13.339], [7.057, 3.822, 9.791], [9.262, 3.897, 6.646], [3.867, 6.323, 8.474], [2.136, 8.606, 10.572], [5.434, 0.229, 7.902], [4.122, 8.143, 6.087], [0.622, 6.556, 11.134], [6.134, 4.733, 8.775], [9.126, 5.378, 7.288], [7.634, 10.082, 6.245], [3.843, 5.244, 7.281], [3.294, 2.67, 18.167], [5.093, 7.842, 21.58], [5.091, 10.565, 21.386], [1.626, 5.281, 19.183], [8.592, 7.841, 21.578], [6.844, 5.355, 23.341], [6.877, 7.554, 18.008], [4.725, 1.296, 17.597], [8.595, 10.565, 21.387], [-0.158, 2.914, 23.391], [8.592, 4.062, 22.968], [8.889, 5.027, 19.231], [3.27, 5.836, 16.06], [3.341, 5.356, 23.341], [8.59, 2.591, 21.578], [8.052, 10.224, 15.897], [3.341, 8.164, 23.393], [6.842, 2.914, 23.397], [8.588, 0.135, 19.107], [-0.229, 1.105, 19.81], [1.631, 1.793, 14.858], [8.594, 9.311, 22.97], [-0.157, 8.164, 23.393], [-0.157, 10.606, 23.344], [9.347, 8.053, 12.994], [1.471, 10.607, 19.281], [1.988, 9.744, 16.133], [7.74, 6.317, 14.136], [6.793, 6.158, 19.577], [7.995, 8.771, 19.059], [0.138, 9.365, 18.367], [-0.159, 5.356, 23.341], [1.593, 4.061, 22.968], [6.661, 2.327, 17.544], [3.205, 4.0, 19.701], [7.04, 0.258, 17.624], [6.842, 10.604, 23.344], [3.351, 1.299, 19.767], [6.888, 5.666, 16.514], [8.594, 5.315, 21.384], [1.665, 1.468, 17.787], [1.593, 10.564, 21.386], [5.093, 5.316, 21.385], [5.093, 2.591, 21.581], [6.771, 1.195, 19.743], [5.093, 4.062, 22.968], [6.842, 6.727, 21.868], [3.787, 10.158, 14.19], [-0.271, 7.445, 15.821], [0.087, 4.091, 19.034], [1.593, 2.59, 21.579], [5.317, 8.715, 18.428], [3.342, 2.915, 23.394], [3.342, 1.475, 21.869], [4.912, 5.189, 19.334], [6.843, 8.163, 23.395], [1.591, 5.315, 21.385], [1.593, 9.311, 22.969], [7.876, 3.497, 18.546], [3.087, 9.417, 19.047], [-0.159, 6.726, 21.867], [5.093, 9.312, 22.97], [-0.159, 1.476, 21.868], [1.592, 7.842, 21.577], [3.342, 10.605, 23.345], [5.217, 3.617, 18.175], [9.281, 0.922, 17.102], [0.681, 0.711, 16.136], [3.369, 6.581, 19.8], [6.841, 1.476, 21.87], [3.342, 6.727, 21.867], [5.024, 10.553, 19.153], [8.524, 6.646, 15.727], [9.691, 4.538, 15.368], [2.02, 1.383, 11.953], [0.047, 7.592, 17.778], [2.512, 4.376, 17.29], [5.025, 4.898, 15.54], [5.836, 1.257, 10.025], [3.636, 7.807, 15.659], [0.018, 8.475, 14.264], [9.466, 3.758, 14.525], [6.691, 0.751, 15.03], [6.205, 4.725, 15.965], [9.269, 2.948, 13.73], [0.005, 6.6, 19.678], [8.906, 6.463, 17.708], [5.55, 0.357, 13.704], [3.524, 7.818, 18.325], [2.743, 1.201, 13.579], [9.873, 10.112, 14.946], [6.719, 3.54, 15.875], [4.661, 6.39, 17.691]]}, "run_times": ["melt and quench of 2 cells with the learned potential PET-MAD, 64 runs (165 atoms): 2,053 to 5,381 s each on 4 vCPUs (AMD EPYC, Intel Xeon).", "r²SCAN relaxation, 126 runs (165 atoms): 139 to 1,157 s each on 16 vCPUs (AMD EPYC, Intel Xeon).", "HSE06 single point, 4 runs (165 atoms): 400 to 751 s each on 16 vCPUs (AMD EPYC, Intel Xeon)."]}